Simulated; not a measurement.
{"formula": "ScIr2Al", "space_group": "P4/mmm", "property": "optical response and colour of a metal", "method": {"name": "r²SCAN", "program": "dft", "known_error": "In our tests on 21 metals, its reflectance near 633 nm missed the measured one by 4 percentage points in the median, but by 19 to 28 in copper, TiN and AuAl₂, and in an earlier test by 38 in VN."}, "notes": ["The spectrum is that of independent particles, without local fields or spin–orbit coupling. The free electrons' damping isn't calculated, but taken as 0.1 eV. The transitions between bands are smeared by 0.1 eV, and their lifetimes, which would smooth peaks and dips, are left out.", "A reflectance is a flat surface's at normal incidence, and the colour is that of its mirror reflection in daylight. They and ε are means over polarisations. The film is free-standing and has that mean ε, and the sunlight is AM1.5G. The sphere is far smaller than the wavelength, and a value for a range is a mean over photon energy.", "The lowest plasmon is taken as the first energy at which ε₁ rises through zero with an ε₂ under 2, or under 5 if that zero is sharp. The strongest peak of energy loss can lie far higher. Over 8 eV ε₁ often grazes zero, so the plasmon can be many eV wide, and another zero could have counted. Its energy hasn't been tested against measurement."], "structure": {"cell": {"a": 4.346, "c": 3.155}, "sites": [["Sc", "1a", 0, 0, 0], ["Ir", "2e", 0, 0.5, 0.5], ["Al", "1c", 0.5, 0.5, 0]], "relaxed_in": "r²SCAN", "starting_structure": "a calculated one from the Open Quantum Materials Database"}, "values": {"unscreened_plasma_energy_of_free_electrons_eV": 2.45, "least_unscreened_plasma_energy_over_polarisations_eV": 1.38, "polarisation_of_plasmon_and_onset": "along c", "lowest_plasmon_eV": 16.58, "interband_onset_eV": null, "reflectance_percent": {"450 nm": 47, "550 nm": 48, "633 nm": 47, "650 nm": 47}, "permittivity_at_633_nm": {"ε1": 1.8, "ε2": 17}, "interband_ε2": {"0.5 eV": 47, "0.75 eV": 44, "1 eV": 44, "1.25 eV": 34, "1.5 eV": 26, "2 eV": 16, "3 eV": 13, "5 eV": 13}, "colour_CIELAB": {"L*": 75, "a*": -1, "b*": 1, "C*": 2}, "sunlight_absorbed_by_an_opaque_piece_percent": 45, "daylight_through_a_10_nm_film_percent": 27, "width_of_hyperbolic_range_eV": 0.32, "absorption_of_a_small_sphere_in_water_um2_per_um3": {"400 to 700 nm": 14, "700 to 1350 nm": 6.1}, "mean_interband_ε2_from_800_to_2500_nm": 39}, "ground_state": {"method": "r²SCAN", "program": "dft", "energy_above_hull_meV_per_atom": 21, "magnetic_order": "none"}, "notes_on_the_results": {"notes": ["The free electrons' plasma energy is 2.45 eV (1.4 across c and 3.8 along c). The plasmon is given for light polarised along c, where the crystal conducts best. That polarisation's ε₁ first rises through zero at 1.68 eV, but with an ε₂ of 7.7 that is too damped to count as a plasmon. The lowest zero that is sharp, or has little loss, is the plasmon at 16.58 eV.", "Up to 8 eV, the mean ε₂ of the transitions between bands has a local peak of 15 at 5.5 eV. For light polarised along c, the ε₂ of the transitions between bands is already over 1 at 0.3 eV, the lowest energy that is looked at, so no onset is given. A clear window, in which it stays under 1 just above the plasmon, is looked for only where the plasmon lies under 5 eV.", "At 633 nm, by axis, ε is −0.94 + 22i across c and 7.3 + 5.9i along c. Depending on the polarisation, it reflects 56% across c and 29% along c, a contrast of 28 points by the unrounded values.", "Between 0.5 and 5 eV, a small sphere of it in water absorbs with its most prominent peak at 3.40 eV, where its cross-section for each volume is 27 μm² per μm³ and ε is 2.0 + 9.5i for the polarisation that absorbs most. By 5 eV that cross-section has risen further, to 34. The sphere's plasmon needs ε₁ near −3.5 and a small ε₂.", "From 0.36 eV to 0.68 eV the crystal is hyperbolic: ε₁ is negative for one polarisation and positive for another, and in both larger in size than ε₂. The loss matters least at 0.49 eV, where ε is 53 + 40i across c and −106 + 79i along c. Its lower end is set by the negative ε₁, and just beyond it ε is −184 + 185i along c. Its upper end is set by the positive ε₁, and just beyond it ε is 46 + 47i across c.", "The remaining notes are on the crystal's structure and ground state.", "The crystal lies 21 meV per atom above another structure of this formula, one from the Materials Project in space group Fm-3m."]}, "run_times": {"this_property": ["r²SCAN single point with independent-particle optics (4 atoms, 980 k-points, 490-point k-mesh for the optics, 59 bands, k·p interpolation between the k-points): 35 s on 4 vCPUs (AMD EPYC)."]}}